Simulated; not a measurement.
{"formula": "AgMgAlCl6", "space_group": "P-31c", "property": "orbital make-up of the electronic states", "method": {"name": "r²SCAN, with Löwdin's projections of the states", "program": "our DFT code", "known_error": "In our tests on 61 crystals, our DFT code and VASP agreed within 0.05 eV on a centre and 1 point on a share nine times in ten, but another choice of orbitals often changes a share by 10 to 60% of itself, and typically moves a centre by 0.1 eV, or by 0.3 for an early metal's d and 0.7 for a metal's p."}, "notes": ["Our DFT code projects the states on free atoms' orbitals, made orthogonal by Löwdin's method, and our own script averages over energy, so counts and shares are approximate.", "A shell's centre is the mean energy of the middle 80% of its filled states, over all its element's atoms, and its marks are the means around their 10% and 90% points. Its count includes its share of the bonds, so a formally empty shell has one too.", "Energies are from the valence-band top, and states are counted down to −12 eV, or −17 for Al 3p and Cl 3p. A shell may have gaps between its marks, so its centre is a mean and needn't be a level. Weight in a distant band can pull a mark far out, and the centre too.", "The shares of the highest filled and the lowest empty state are means over any states that are degenerate with them. Those within 0.3 eV can differ, since a flatter band nearby can outweigh that state.", "The remaining notes are on the crystal's structure and ground state.", "r²SCAN puts Cu's and Ag's filled d levels too high, so such a compound's gap is typically 1 to 2 eV too narrow, and can close."], "caution": "Some of these results are doubtful; see the notes after them.", "structure": {"cell": {"a": 6.235, "c": 11.877}, "sites": [["Ag", "2b", 0, 0, 0], ["Mg", "2c", "1/3", "2/3", 0.25], ["Al", "2d", "2/3", "1/3", 0.25], ["Cl", "12i", 0.0191, 0.37, 0.6363]], "relaxed_in": "r²SCAN", "starting_structure": "a calculated one from the Alexandria database"}, "values": {"filled_shells": {"Ag 4d": {"electrons_per_atom": 9.9, "centre_eV": -1.38, "lower_mark_eV": -2.9, "upper_mark_eV": -0.3}, "Al 3p": {"electrons_per_atom": 1.5, "centre_eV": null, "lower_mark_eV": null, "upper_mark_eV": -3.2}, "Cl 3p": {"electrons_per_atom": 5.6, "centre_eV": -2.55, "lower_mark_eV": -4.5, "upper_mark_eV": -1.0}}, "shares_within_0.3_eV_of_the_valence_band_top_percent": {"Ag 4d": 54, "Cl 3p": 43, "the rest": 2}, "shares_within_0.3_eV_of_the_conduction_band_bottom_percent": {"Cl 3p": 7, "the rest": 93}, "shares_of_the_highest_filled_state_percent": {"Ag 4d": 51, "Cl 3p": 47, "the rest": 2}, "shares_of_the_lowest_empty_state_percent": {"Cl 3p": 4, "the rest": 96}}, "ground_state": {"method": "r²SCAN", "program": "our DFT code", "energy_above_hull_meV_per_atom": 29, "magnetic_order": "none"}, "notes_on_the_results": {"notes": ["Part of Al 3p lies far down, among the s bands, which pull its lower mark down to −14.9 eV, and can pull its centre too, which comes out at −9.08 eV, so neither is given as a value.", "The rest of the states lies in shells that aren't named, such as most elements' outer s, or in no orbital, as between the atoms. At the conduction-band bottom it is so large that the named shells are a poor description. Most metals' empty p shells aren't projected on, so their neighbours' counts and shares take in part of that weight."]}, "run_times": {"this_property": ["Our DFT code, r²SCAN single point with density of states (18 atoms, 75 k-points, 605-point k-mesh for the density of states): 23 s on 16 vCPUs (Intel Xeon)."]}}